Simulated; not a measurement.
{"material": "amorphous SiO₂/largely crystalline HfO₂ with an oxide layer of 75% Ce and 25% Lu", "family": "dipole layers between amorphous silica and largely crystalline hafnia", "design": {"dopant": "Lu", "codopant": "Ce", "share": 75}, "added_cations_1e14_per_cm2": {"Ce": 5.44, "Lu": 1.81}, "method": "Learned potentials made this structure. NEP89 quenched the two films, and PET-MAD relaxed them, and then, with every mass set to 25 u, melted the middle of the stack at 5000 K, held it at 3200 K for 4.5 ps, cooled it to 1400 K in 9 ps and then to 100 K, and relaxed it. r²SCAN at 500 eV (PAW, Γ point, dipole correction) then relaxed it for up to 12 steps, towards 0.12 eV/Å. Atoms tagged 0 stayed where the potentials put them, and those tagged 2 moved as one body. The undoped stacks' and crystalline oxides' values were calculated beforehand in the DFT code, with the same PAW files. A threshold shift is the vacuum step of a blank, which is the same stack with a layer of HfO₂, less this stack's.", "check_against_measurements": "This method missed its check: for six elements, differences between mean shifts were 0.32 V off, where 0.25 was allowed and predicting no change gives 0.44. That supports a large change's direction, and not its size. The other quantities are unchecked. No measured shift was compared for Ce. No measured shift was compared for Lu.", "limits": "There is no silicon channel, gate metal or fixed charge, and the layer was put at the interface by hand. The potentials have no explicit long-range electrostatics. PET-MAD's energies favour large dipoles more than r²SCAN's do, so it probably exaggerates differences between layers. The slab's free faces can set its gap. The melt's height is fixed by an assumed volume for each oxide, which the added thickness mostly repeats.", "note": "This is one small glass. Its step scatters from glass to glass by 0.6 to 1.2 V, depending on the layer, so only the mean of many is a prediction. A state's shares are as the DFT code divides it among the atoms, and another division would give other shares.", "zero_of_the_shifts": "The blank only adds HfO₂ to HfO₂, which should shift nothing, yet its vacuum step lies 0.26 ± 0.05 V from that of the stack with no layer, for an unknown cause. So the zero of these shifts is unsure by about that much, and those from the blank were mostly more negative than the measured ones.", "threshold_shift_of_all_cells_V": {"mean": -0.427, "standard_error": 0.062, "cells": 127, "mean_from_the_stack_with_no_layer": -0.159}, "r2SCAN": {"vacuum_step_hafnia_less_silica_eV": -0.512, "slab_gap_eV": 0.841, "highest_filled_state_shares": {"Si": 0.0, "O": 0.95, "Hf": 0.05, "Ce": 0.0, "Lu": 0.0}, "lowest_empty_state_shares": {"Si": 0.0, "O": 0.04, "Hf": 0.0, "Ce": 0.96, "Lu": 0.0}, "threshold_shift_V": -1.51, "largest_force_left_eV_per_angstrom": 0.374, "dopants": {"Ce": {"effective_coordination_number": 4.73, "oxygen_bond_angstrom": 2.229, "share_of_its_oxygens_on_Si": 0.4, "share_of_its_oxygens_on_Hf": 0.6}, "Lu": {"effective_coordination_number": 5.06, "oxygen_bond_angstrom": 2.193, "share_of_its_oxygens_on_Si": 0.64, "share_of_its_oxygens_on_Hf": 0.36}}, "Si_O_Si_bridges": 40, "oxygens_on_one_Si": 16, "O_O_bonds": 0}, "structure_from_the_learned_potentials": {"cell_angstrom": [10.5, 10.5, 30.0], "elements": "Si O Si O Si O Si Si O O O Si O Si O O O Si O O O O Si O Si O O O O Si O O O O O O Si Si Si Si Si O O O O O Si O O O O O O O O O Si O O O Si Si O O O Si O Si O O Si Si O O Hf Hf O O Hf O Hf O O O O Hf Hf O Hf O Hf O O Hf O O O O O Hf O Hf O O O O Hf O O O O Hf O O Hf O O Hf Hf O O Hf O Hf Hf O Hf O O O Hf O O O Hf O O O O O O Hf Hf O O O O Ce Lu O O Lu O O Ce O O Ce O Ce Ce O O Ce O O O", "tags": "01010000111111011111110110011001001011101000011110000010000101001101001012122112212112211222111221112121111122121111221112221212122122122212122211111111111111111111111", "positions_angstrom": [[3.743, 9.258, 7.516], [1.377, 2.446, 11.376], [0.996, 9.025, 6.674], [3.251, 3.868, 10.456], [5.669, 6.847, 7.682], [3.729, 0.395, 7.729], [1.188, 6.043, 6.355], [9.689, 3.949, 6.123], [7.103, 0.139, 12.369], [3.81, 2.825, 16.033], [9.296, 9.005, 12.724], [8.71, 1.356, 9.581], [1.34, 7.674, 10.569], [1.695, 4.003, 10.944], [6.398, 7.084, 9.107], [6.475, 2.086, 15.857], [4.91, 1.674, 18.23], [8.738, 7.488, 12.485], [0.444, 4.432, 9.998], [9.066, 0.184, 10.632], [7.692, 3.662, 12.825], [3.767, 1.32, 11.04], [3.985, 4.706, 6.476], [10.223, 0.276, 15.78], [10.397, 6.778, 16.756], [5.349, 4.508, 5.55], [6.988, 3.467, 7.384], [1.702, 10.353, 10.342], [0.817, 7.986, 16.151], [10.188, 5.199, 8.789], [9.614, 4.097, 7.751], [2.937, 9.152, 14.922], [8.946, 6.193, 9.073], [3.477, 3.138, 6.714], [1.786, 5.291, 11.944], [4.702, 2.614, 8.796], [7.311, 3.556, 11.274], [3.395, 7.932, 13.916], [4.4, 2.724, 10.364], [4.295, 1.884, 7.412], [2.136, 0.992, 11.426], [2.595, 9.152, 6.366], [4.532, 5.652, 7.726], [8.241, 4.316, 5.418], [0.747, 9.041, 8.285], [0.568, 5.303, 16.593], [1.184, 6.807, 11.958], [7.955, 7.534, 11.077], [10.118, 6.621, 12.341], [8.18, 1.117, 6.38], [0.695, 7.567, 6.008], [9.844, 1.242, 8.389], [0.072, 10.287, 6.186], [0.232, 5.026, 5.537], [2.131, 0.34, 12.876], [2.716, 5.594, 5.951], [6.854, 4.629, 6.232], [5.634, 1.477, 6.599], [7.288, 1.22, 8.79], [8.46, 2.729, 10.442], [9.772, 1.103, 6.738], [8.69, 10.483, 12.214], [5.046, 8.304, 7.179], [3.22, 8.6, 8.909], [7.169, 5.033, 10.612], [7.605, 6.436, 9.96], [6.85, 6.189, 6.742], [1.738, 8.909, 9.574], [0.929, 5.877, 7.966], [10.278, 2.436, 5.939], [5.112, 2.59, 15.051], [7.044, 1.832, 7.294], [4.53, 8.544, 12.98], [2.998, 3.088, 22.569], [2.999, 1.75, 17.542], [1.75, 6.58, 24.156], [5.853, 4.835, 24.58], [4.94, 7.967, 16.961], [2.96, 10.065, 20.436], [0.603, 4.831, 24.582], [1.75, 3.083, 24.156], [4.113, 1.337, 20.887], [8.248, 3.082, 22.57], [9.382, 1.388, 20.98], [7.614, 9.893, 15.172], [9.662, 8.331, 23.052], [7.0, 3.083, 24.156], [5.344, 4.27, 18.151], [5.137, 3.083, 19.867], [0.606, 8.331, 24.576], [4.412, 8.335, 23.051], [5.527, 10.084, 22.766], [3.034, 3.216, 18.959], [6.824, 1.284, 17.738], [3.092, 6.377, 18.118], [0.605, 1.333, 24.579], [8.247, 6.586, 22.569], [5.339, 6.633, 19.515], [6.543, 9.9, 17.644], [6.872, 5.58, 18.593], [3.046, 4.836, 24.528], [3.442, 6.515, 20.258], [0.276, 6.579, 22.766], [1.128, 2.478, 16.953], [4.277, 8.416, 20.916], [9.728, 4.874, 20.928], [8.637, 10.036, 20.462], [9.613, 8.342, 20.968], [0.278, 3.083, 22.765], [2.996, 10.082, 22.568], [1.979, 0.033, 16.993], [9.663, 4.831, 23.053], [3.908, 9.673, 18.732], [9.026, 3.581, 15.352], [10.023, 3.708, 17.136], [6.782, 9.639, 20.309], [8.297, 1.336, 24.527], [1.749, 10.081, 24.153], [0.134, 0.773, 17.829], [1.85, 8.074, 20.132], [3.632, 6.655, 14.894], [9.663, 1.334, 23.052], [5.854, 1.333, 24.581], [6.998, 6.584, 24.155], [8.57, 3.284, 20.268], [3.047, 8.333, 24.526], [5.696, 8.6, 19.097], [3.046, 1.335, 24.521], [8.82, 1.763, 17.222], [8.294, 4.834, 24.524], [4.412, 4.834, 23.052], [6.81, 4.368, 20.304], [8.298, 8.334, 24.528], [8.246, 10.085, 22.57], [0.205, 6.792, 20.237], [5.526, 3.084, 22.767], [2.997, 6.584, 22.569], [5.855, 8.336, 24.578], [4.162, 4.646, 20.914], [0.274, 10.082, 22.766], [5.428, 4.144, 14.651], [4.414, 1.333, 23.05], [7.0, 10.083, 24.157], [5.526, 6.585, 22.764], [10.26, 6.943, 18.38], [8.963, 6.778, 16.01], [9.581, 0.895, 13.207], [0.835, 9.82, 14.411], [5.059, 0.041, 12.596], [6.479, 5.818, 16.442], [5.796, 2.912, 11.138], [8.498, 1.397, 14.982], [7.368, 7.533, 18.334], [1.692, 0.845, 19.428], [1.633, 3.213, 20.49], [8.519, 4.4, 18.355], [1.686, 5.377, 20.308], [4.249, 5.315, 16.515], [7.755, 6.905, 13.606], [2.873, 8.424, 17.118], [7.569, 4.959, 14.633], [1.945, 7.674, 13.104], [9.435, 10.002, 18.662], [7.194, 8.246, 16.179], [7.051, 1.973, 19.617], [10.37, 2.841, 19.109], [4.795, 1.506, 13.945]]}, "structure_after_r2SCAN": {"cell_angstrom": [10.5, 10.5, 30.0], "elements": "Si O Si O Si O Si Si O O O Si O Si O O O Si O O O O Si O Si O O O O Si O O O O O O Si Si Si Si Si O O O O O Si O O O O O O O O O Si O O O Si Si O O O Si O Si O O Si Si O O Hf Hf O O Hf O Hf O O O O Hf Hf O Hf O Hf O O Hf O O O O O Hf O Hf O O O O Hf O O O O Hf O O Hf O O Hf Hf O O Hf O Hf Hf O Hf O O O Hf O O O Hf O O O O O O Hf Hf O O O O Ce Lu O O Lu O O Ce O O Ce O Ce Ce O O Ce O O O", "tags": "01010000111111011111110110011001001011101000011110000010000101001101001012122112212112211222111221112121111122121111221112221212122122122212122211111111111111111111111", "positions_angstrom": [[3.743, 9.258, 7.516], [1.404, 2.54, 11.31], [0.996, 9.025, 6.674], [3.277, 3.993, 10.427], [5.669, 6.847, 7.682], [3.729, 0.395, 7.729], [1.188, 6.043, 6.355], [9.689, 3.949, 6.123], [7.014, 0.256, 12.284], [3.81, 3.135, 16.107], [9.24, 9.184, 12.744], [8.699, 1.405, 9.579], [1.338, 7.752, 10.574], [1.724, 4.109, 10.933], [6.398, 7.084, 9.107], [6.579, 2.824, 15.843], [5.116, 2.448, 18.273], [8.756, 7.647, 12.438], [0.445, 4.494, 10.016], [9.035, 0.208, 10.597], [7.672, 3.568, 12.981], [3.79, 1.455, 11.033], [3.985, 4.706, 6.476], [10.336, 1.161, 15.485], [10.19, 7.483, 16.735], [5.349, 4.508, 5.55], [6.988, 3.467, 7.384], [1.752, 10.44, 10.264], [0.512, 8.753, 16.097], [10.188, 5.199, 8.789], [9.614, 4.097, 7.751], [2.696, 9.533, 14.864], [8.946, 6.193, 9.073], [3.477, 3.138, 6.714], [1.782, 5.389, 11.95], [4.702, 2.614, 8.796], [7.352, 3.613, 11.401], [3.296, 8.261, 14.023], [4.431, 2.848, 10.351], [4.295, 1.884, 7.412], [2.162, 1.094, 11.337], [2.595, 9.152, 6.366], [4.532, 5.652, 7.726], [8.241, 4.316, 5.418], [0.747, 9.041, 8.285], [0.494, 6.078, 16.558], [1.212, 6.922, 11.983], [8.046, 7.677, 10.988], [10.149, 6.801, 12.396], [8.18, 1.117, 6.38], [0.695, 7.567, 6.008], [9.844, 1.242, 8.389], [0.072, 10.287, 6.186], [0.232, 5.026, 5.537], [2.166, 0.461, 12.789], [2.716, 5.594, 5.951], [6.854, 4.629, 6.232], [5.634, 1.477, 6.599], [7.288, 1.22, 8.79], [8.437, 2.766, 10.473], [9.772, 1.103, 6.738], [8.6, 10.617, 12.169], [5.046, 8.304, 7.179], [3.22, 8.6, 8.909], [7.294, 5.14, 10.809], [7.635, 6.487, 9.986], [6.85, 6.189, 6.742], [1.747, 8.956, 9.564], [0.929, 5.877, 7.966], [10.278, 2.436, 5.939], [5.101, 3.051, 15.093], [7.044, 1.832, 7.294], [4.596, 8.813, 13.263], [2.923, 4.05, 22.514], [3.156, 2.139, 17.793], [1.674, 7.542, 24.1], [5.777, 5.796, 24.524], [4.799, 8.957, 16.938], [2.776, 10.789, 20.406], [0.527, 5.793, 24.527], [1.674, 4.044, 24.1], [4.008, 2.321, 20.835], [8.172, 4.044, 22.514], [9.434, 2.35, 20.921], [7.797, 10.603, 15.101], [9.586, 9.292, 22.996], [6.924, 4.044, 24.101], [5.329, 5.014, 18.147], [5.195, 3.849, 19.862], [0.53, 9.293, 24.521], [4.336, 9.296, 22.996], [5.451, 11.046, 22.711], [3.127, 3.96, 18.792], [7.026, 2.026, 17.746], [3.054, 7.038, 18.118], [0.529, 2.295, 24.523], [8.171, 7.547, 22.514], [5.269, 7.528, 19.418], [6.491, 10.712, 17.463], [6.784, 6.415, 18.495], [2.97, 5.798, 24.472], [3.408, 7.355, 20.234], [0.2, 7.541, 22.711], [1.133, 3.135, 17.123], [4.227, 9.326, 20.825], [9.506, 5.976, 20.887], [8.612, 11.024, 20.414], [9.605, 9.32, 20.889], [0.202, 4.045, 22.71], [2.921, 11.044, 22.513], [1.984, 0.608, 16.868], [9.587, 5.792, 22.997], [3.809, 10.727, 18.663], [9.066, 4.323, 15.289], [10.053, 4.416, 17.172], [6.768, 10.56, 20.148], [8.221, 2.298, 24.472], [1.673, 11.043, 24.098], [0.18, 1.382, 17.506], [1.822, 8.981, 19.976], [3.458, 7.121, 15.173], [9.587, 2.295, 22.996], [5.779, 2.294, 24.526], [6.923, 7.545, 24.099], [8.576, 4.224, 20.249], [2.971, 9.294, 24.471], [5.631, 9.516, 18.994], [2.971, 2.296, 24.466], [8.958, 2.578, 17.136], [8.218, 5.796, 24.469], [4.336, 5.796, 22.997], [6.768, 5.238, 20.237], [8.222, 9.295, 24.472], [8.171, 11.046, 22.515], [0.063, 7.631, 20.23], [5.45, 4.045, 22.712], [2.922, 7.545, 22.514], [5.78, 9.297, 24.523], [4.087, 5.503, 20.823], [0.198, 11.044, 22.71], [5.22, 4.629, 14.661], [4.339, 2.294, 22.995], [6.925, 11.045, 24.101], [5.45, 7.547, 22.709], [10.128, 7.726, 18.352], [8.743, 7.4, 16.016], [9.516, 1.127, 13.035], [0.627, 10.234, 14.293], [4.994, 0.33, 12.728], [6.21, 6.528, 16.401], [5.808, 3.061, 11.134], [8.516, 2.169, 14.671], [7.256, 8.382, 18.193], [1.624, 1.62, 19.325], [1.782, 4.093, 20.413], [8.39, 5.159, 18.179], [1.609, 6.291, 20.336], [3.955, 5.606, 16.638], [7.698, 7.113, 13.507], [2.763, 9.037, 17.101], [7.369, 5.448, 14.847], [2.013, 7.82, 13.067], [9.25, 10.982, 18.558], [7.039, 9.008, 16.067], [7.181, 2.801, 19.623], [10.457, 4.131, 19.252], [4.908, 1.892, 14.024]]}, "run_times": ["melt and quench of 2 cells with the learned potential PET-MAD, 64 runs (167 atoms): 2,022 to 11,481 s each on 4 vCPUs (AMD EPYC, Intel Xeon).", "r²SCAN relaxation, 128 runs (167 atoms): 419 to 11,751 s each on 16 vCPUs (AMD EPYC, Intel Xeon).", "HSE06 single point, 4 runs (167 atoms): 603 to 1,278 s each on 16 vCPUs (AMD EPYC, Intel Xeon)."]}